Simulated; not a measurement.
{"formula": "BaPdSn3", "space_group": "I4mm", "property": "electron–phonon coupling and superconductivity", "method": {"name": "Harmonic phonons and their coupling to the electrons by linear response in r²SCAN, without spin–orbit coupling, and then the isotropic Eliashberg equations, with an assumed μ* of 0.13, the conventional value (arXiv:cond-mat/9604124), which we take at the phonons' root mean square energy", "program": "dft", "known_error": "In our tests on 39 superconductors it gave 0.3 to 5.5 times the measured transition temperature, and typically 1.3 times, on 20 its λ was typically 1.5 times the value inferred from experiment, and a few metals that hardly superconduct, or don't, got transitions of up to 12 K."}, "notes": ["The mesh of phonons stands for a supercell 11 Å wide. The electrons' smearing of 0.4 eV, with which the phonons were calculated, can hide a weak charge-density wave. For the sums over the Fermi surface, the phonons and their coupling were interpolated onto a much denser mesh.", "A transition temperature of zero means that none was found down to 0.1 K."], "caution": "Some of these results are doubtful; see the notes after them.", "structure": {"cell": {"a": 4.934, "c": 11.219}, "sites": [["Ba", "2a", 0, 0, 0], ["Pd", "2a", 0, 0, 0.3501], ["Sn", "2a", 0, 0, 0.588], ["Sn", "4b", 0, 0.5, 0.2504]], "relaxed_in": "r²SCAN", "starting_structure": "a calculated one from the Materials Project"}, "values": {"electron_phonon_coupling_lambda": 0.36, "lambda_by_the_element_that_moves": {"Ba": 0.08, "Pd": 0.06, "Sn": 0.22}, "three_lowest_branches_share_of_lambda_percent": 30, "most_strongly_coupled_share_of_the_zone_that_gives_half_of_lambda_percent": 40, "superconducting_temperature_K": 0.0, "superconducting_temperature_at_other_mu_star_K": {"0.10": 0.24, "0.16": 0}, "superconducting_temperature_anisotropic_K": 0.0, "sommerfeld_coefficient_with_phonon_enhancement_mJ_per_K2_per_mol_of_formula_units": 5.4, "states_of_both_spins_at_fermi_level_per_eV_per_atom": 0.34, "plasma_energy_eV": 4.6, "root_mean_square_fermi_speed_1e6_m_per_s": 0.81, "coupling_weighted_logarithmic_mean_phonon_energy_meV": 10, "coupling_weighted_root_mean_square_phonon_energy_meV": 12, "lambda_times_mean_square_phonon_energy_meV2": 53, "phonon_energy_below_which_half_of_lambda_lies_meV": 10, "highest_phonon_energy_meV": 22}, "ground_state": {"method": "r²SCAN", "program": "dft", "energy_above_hull_meV_per_atom": 0, "magnetic_order": "none"}, "notes_on_the_results": {"notes": ["With an eighth of the points on the mesh for the Fermi surface, λ comes out within 1%. The full mesh's density of states is within 3% of the converged one. The phonons' own mesh wasn't refined. The phonons were calculated directly at none of the wavevectors that would double the primitive cell, so an instability there could be missed."]}, "run_times": {"this_property": ["r²SCAN single point, 2 runs (5 atoms): 6 s (75 k-points) and 12 s (600 k-points) on 4 vCPUs (AMD EPYC).", "r²SCAN relaxation, 2 runs (5 atoms, 4 steps): 17 s (288 k-points) and 18 s (600 k-points) on 4 vCPUs (AMD EPYC).", "r²SCAN DFPT electron–phonon coupling with its ground state, Boltzmann resistivity and Eliashberg equations (5 atoms, 243 k-points, 9-point q-mesh, 4,608-point fine k- and q-mesh): 31 min on 16 vCPUs (AMD EPYC).", "Together these used 8.3 vCPU-hours."]}}